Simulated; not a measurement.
{"formula": "Rb2KMnCl6", "space_group": "P2_1/c", "property": "magnetic ground state among collinear orders", "method": {"name": "r²SCAN+U+rVV10 (U = 1.7 eV on Mn)", "program": "dft", "known_error": "On oxides and halides with a U in our tests, it told rightly whether a magnet has a net moment or is an antiferromagnet in 158 of 184, missed measured ordered moments by 0.3 μB on average, and gave an order to 10 of 11 that really have none. Its competing phases and elements may have used any of our builds. Put on one zero, their energies agreed within 0.13 meV per atom in nine of ten, but about one magnetic run in fifty ended in another state."}, "notes": ["The moments are spins alone, and a site's is that within a sphere whose radius is about 0.4 of its atom's shortest bond.", "A label such as Cl1 counts that element's sites, in the structure's order.", "In our tests on five chlorides and bromides, the gap in r²SCAN with a U was up to 1.5 eV too narrow."], "caution": "Some of these results are doubtful; see the notes after them.", "structure": {"cell": {"a": 7.214, "b": 7.777, "c": 12.622, "beta": 124.91}, "sites": [["Rb", "4e", 0.2794, 0.07, 0.755], ["K", "2a", 0, 0, 0], ["Mn", "2d", 0.5, 0, 0.5], ["Cl", "4e", 0.2089, 0.0165, 0.2834], ["Cl", "4e", 0.2652, 0.6652, 0.0345], ["Cl", "4e", 0.3659, 0.222, 0.0443]], "relaxed_in": "r²SCAN+U+rVV10 (U = 1.7 eV on Mn)", "starting_structure": "a calculated one from the Alexandria database"}, "values": {"magnetic_order": "ferromagnetic", "kind_of_order_is_decided_in_this_method": false, "net_moment_μB_per_formula_unit": 4.0, "magnetisation_T": 0.16, "site_moments_μB": {"Mn": 3.77, "Cl1": -0.05, "Cl2": -0.04, "Cl3": 0.05}, "list_of_orders": [{"order": "parallel spins", "energy_meV_per_magnetic_atom": 0}, {"order": "spins opposed in all of the Mn–Mn pairs at 7.21 Å and half at 7.41 Å", "energy_meV_per_magnetic_atom": 0.3}, {"order": "spins opposed in none of the Mn–Mn pairs at 7.21 Å and half at 7.41 Å", "energy_meV_per_magnetic_atom": 0.3}, {"order": "spins opposed in none of the Mn–Mn pairs at 7.21 Å and all at 7.41 Å", "energy_meV_per_magnetic_atom": 0.8}]}, "ground_state": {"method": "r²SCAN+U+rVV10", "program": "dft", "energy_above_hull_meV_per_atom": 34}, "notes_on_the_results": {"notes": ["By their coarse meshes of k-points, the list's energies can be several meV off.", "The magnetic order is undecided, since the lowest states are too close to rank with confidence. One of them has opposed spins and no net moment, and the values are for another. The spins lie 7.2 Å or more apart and hardly couple, so they would be paramagnetic at all but the lowest temperatures.", "This is the lowest state found from six collinear starts. The list's distances and energies, per Mn, are from rougher runs with fewer k-points, on the structure relaxed from parallel spins. With the full k-points, and relaxed only where that promised a gain, the best other state lies 0.3 meV per Mn higher. In the rougher runs, an opposed order at +0.5 meV per Mn has a gap in r²SCAN+U+rVV10 that is 0.14 eV wider than parallel spins'.", "The electrons with a U may settle in several states, and this is the lowest that a search found in this cell."]}}